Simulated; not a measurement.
{"formula": "Cr2SnV3(PO4)6", "space_group": "P1", "property": "Mössbauer parameters", "of": {"nucleus": "119Sn"}, "method": {"name": "r²SCAN", "program": "dft", "known_error": "In our tests its isomer shifts missed 27 measured ones by 0.12 mm/s on average, and its splittings were typically a quarter off, and too large for tin(II)."}, "notes": ["The parameters are for atoms at rest. Velocities are for the γ ray of 23.87 keV. They are calculated without the U, on the structure and in the magnetic order that r²SCAN+U gave. The splitting has the sign of eQVzz, for the excited level's tabulated quadrupole moment Q of −132 mb (Stone, IAEA, INDC(NDS)-0833, 2021).", "The hyperfine field rests on the calculated magnetic order, leaves out its orbital and dipolar parts, and isn't given as a value. At Sb in Pd₂MnSb it was 15% too large (Phys. Rev. C 13, OSTI 7362589).", "The isomer shift is against CaSnO₃ or SnO₂, from the density at the nucleus by a straight line that is fitted to the measured shifts of 27 sites. How well it ranks similar crystals hasn't been tested.", "Spin–orbit coupling is left out, which can move the gradients at and beside Sn. In our tests it moved some heavy elements' by next to nothing, and Bi's in Bi₂Se₃ by over half.", "The gradients are those of the magnetic state, whose order, uneven filling of the orbitals or slight distortion can give a site a gradient or an asymmetry that the structure's symmetry forbids.", "The remaining notes are on the crystal's structure and ground state.", "r²SCAN+U can choose the wrong magnetic order, or give one to a crystal that really has none.", "With a U, an order of the d orbitals can distort a crystal far more than it really does."], "caution": "The crystal's structure or ground state is in some doubt; see the notes after the results.", "values": {"sites": {"Sn": {"isomer_shift_mm_per_s": -0.23, "quadrupole_splitting_mm_per_s": 0.38, "Vzz_1e21_V_per_m2": -4.37, "asymmetry": 0.59, "Vzz_axis": "towards a neighbouring O", "contact_hyperfine_field_T": null}}}, "structure": {"cell": {"a": 8.409, "b": 8.421, "c": 8.592, "alpha": 118.98, "beta": 91.31, "gamma": 118.79}, "sites": [["Cr", "1a", 0, 0, 0], ["Cr", "1a", 0.497, 0.0078, 0.5054], ["Sn", "1a", 0.8538, 0.2936, 0.1485], ["V", "1a", 0.1395, 0.7228, 0.8629], ["V", "1a", 0.3503, 0.291, 0.6468], ["V", "1a", 0.6432, 0.7251, 0.3622], ["P", "1a", 0.045, 0.8069, 0.2558], ["P", "1a", 0.2536, 0.5229, 0.4702], ["P", "1a", 0.4487, 0.2133, 0.9572], ["P", "1a", 0.5402, 0.7972, 0.0478], ["P", "1a", 0.7421, 0.4946, 0.5448], ["P", "1a", 0.9522, 0.2142, 0.7536], ["O", "1a", 0.0068, 0.5834, 0.1853], ["O", "1a", 0.058, 0.8468, 0.0974], ["O", "1a", 0.0963, 0.3396, 0.2704], ["O", "1a", 0.1032, 0.1804, 0.6834], ["O", "1a", 0.185, 0.6342, 0.6194], ["O", "1a", 0.245, 0.9742, 0.414], ["O", "1a", 0.2488, 0.0372, 0.9386], ["O", "1a", 0.3223, 0.4049, 0.5089], ["O", "1a", 0.3894, 0.8363, 0.0128], ["O", "1a", 0.4119, 0.7042, 0.4494], ["O", "1a", 0.4344, 0.175, 0.7591], ["O", "1a", 0.4993, 0.5795, 0.8951], ["O", "1a", 0.4998, 0.4341, 0.1148], ["O", "1a", 0.5578, 0.8391, 0.2479], ["O", "1a", 0.5829, 0.3116, 0.5616], ["O", "1a", 0.6011, 0.1707, 0.9854], ["O", "1a", 0.6769, 0.6096, 0.4981], ["O", "1a", 0.7463, 0.9741, 0.0676], ["O", "1a", 0.7503, 0.0443, 0.5969], ["O", "1a", 0.8059, 0.3725, 0.3919], ["O", "1a", 0.89, 0.8308, 0.3254], ["O", "1a", 0.9017, 0.6719, 0.7383], ["O", "1a", 0.9383, 0.1687, 0.9126], ["O", "1a", 0.9971, 0.439, 0.8283]], "relaxed_in": "r²SCAN+U (U = 1 eV on Cr and 1 eV on V)", "starting_structure": "a calculated one from the Materials Project"}, "ground_state": {"method": "r²SCAN+U", "program": "dft", "energy_above_hull_meV_per_atom": 67, "magnetic_order": "ferrimagnetic", "kind_of_order_is_decided_in_this_method": false}, "notes_on_the_results": {"notes": ["At Sn the calculation gives a contact hyperfine field of +5.9 T, counted as positive along the crystal's net spin moment.", "By Löwdin's projections, Sn's valence shell holds 0.75 s and 1.39 p electrons, of which the p orbital along the axis of Vzz holds 0.47 electrons, and the two across it 0.46 each on average. These counts move charge from anions to cations, so they compare only between sites with like neighbours, and to about 0.03 electron. In our tests an imbalance of under 0.2 electron followed the gradient poorly. In a few test crystals an s electron was worth about +3.6 mm/s of shift, and a p electron −0.4.", "The remaining notes are on the crystal's structure and ground state.", "The crystal's relaxation began in space group R3 with 36 atoms in the primitive cell, and didn't keep that symmetry.", "The magnetic order is undecided, since the lowest states are too close to rank with confidence.", "The electrons with a U may settle in several states, and this is the lowest that a search found in this cell.", "The ground state's Fermi level lies less than 0.1 eV above a gap of about 0.5 eV, with 1 electron between them for every 36 atoms, and less than 0.1 eV below a gap of about 0.6 eV, with 1 hole between them for every 36 atoms.", "The crystal comes out as a metal with its U, which suits insulators: a U favours moments, and an order of charges or orbitals that would open a gap can be missed."]}, "run_times": {"this_property": ["r²SCAN single point, 3 runs (36 atoms, spin-polarised): from 58 s (3×3×3 k-mesh) to 9.6 min (6×6×6 k-mesh) on 16 vCPUs (AMD EPYC), summing to 19 min.", "r²SCAN single point with electric field gradients, 2 runs (36 atoms, spin-polarised): 4.2 min (5×5×5 k-mesh) and 8.9 min (6×6×6 k-mesh) on 16 vCPUs (AMD EPYC).", "Together these used 8.6 vCPU-hours."]}}